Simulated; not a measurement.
{"reaction": "Mo(OiPr)6 → Mo(OH)(OiPr)5 + propene", "what": "Loss of an alkene from OiPr in hexaisopropoxomolybdenum, in the gas", "ligands": {"OiPr": "isopropoxo", "OH": "hydroxo"}, "about": "Each species is calculated as one uncharged molecule in vacuum, in its lowest form found, whatever its form in a real solid, liquid or vapour. Molecules are chosen to fill series, and some have never been made.", "series": ["Loss of an alkene from X in MoX6, in the gas"], "method": {"program": "The DFT code, in Gaussian basis sets, with all electrons and scalar relativity (X2C).", "structures": "Shapes, conformers and spins were searched with the learned potential OrbMol-v2. The lowest few of each spin were then relaxed in PBE0-D3(BJ), which also gave the harmonic vibrations. That used x2c-TZVPPall on C and H, and the energies' basis on other atoms.", "energies": "Single points on those structures, each with a search for lower electronic states, in x2c-TZVPPall (quadruple zeta from K on) with added diffuse functions, and with no counterpoise correction. Open shells are unrestricted, and so is a singlet where that lowers it. Each species has the spin that is lowest in ωB97M-V, which is the main method. ωB97M(2) is a double hybrid.", "thermal_terms": "An ideal gas at 1 bar, of rigid rotors with PBE0-D3(BJ)'s unscaled harmonic vibrations. The entropy of modes under about 100 cm⁻¹ is damped by Grimme's formula. Only one conformer counts, so entropies and free energies of floppy molecules are rough. All the methods share these terms, and the spin–orbit shift.", "charges_and_bond_orders": "Intrinsic charges and spin populations come from the DFT code's own form of intrinsic atomic orbitals, and bond orders are Wiberg–Mayer indices in similar orbitals.", "spin_orbit_coupling": "Its shift is that of self-consistent two-component PBE0, in a triple-zeta basis with spin–orbit core potentials on heavy atoms. A light degenerate radical has its first-order lowering instead, and a free F, Cl or Br atom has its hydride's shift plus that lowering (an atom's from the DFT code's built-in PBE atom)."}, "check_against_measurements": "This kind of step is unchecked, as the check had no such case. On 16 measured enthalpies of reductive elimination (of H2, CH4, SiH4 or a halogen, mostly from groups 13 and 14), ωB97M-V is off by a mean of 11 kJ/mol (3.7%), and passes the marks that were set beforehand.", "check_of_the_search": "Of 139 random reactions that were searched again, with 2.5 times the effort and other random starts, 0 of 263 species and 2 of 32 saddles came out over 4 kJ/mol lower. The largest fall in a barrier was 41 kJ/mol (13%). The reaction enthalpies moved by a mean of 0.1 kJ/mol (0.04%). That leaves out 1 whose repeat hadn't ended.", "products_less_reactants": {"enthalpy_at_298_K_kJ_per_mol": {"ωB97M-V": 75.0, "PBE0-D3(BJ)": 82.3, "r²SCAN-D4": 77.2, "ωB97M(2)": 78.4}, "agreement": "The 4 values agree on its sign. They span 7 kJ/mol, or 10% of ωB97M-V's.", "its_parts_kJ_per_mol": {"ωB97M-V electronic energy": 84.6, "spin–orbit shift": 0.0, "PBE0-D3(BJ) zero-point energy": -11.2, "heating to 298 K": 1.6}, "PBE0-D3(BJ)_entropy_at_298_K_J_per_mol_K": 190, "ωB97M-V_Gibbs_energy_at_1_bar_kJ_per_mol": {"298 K": 18, "500 K": -23, "700 K": -64}, "D3(BJ)_dispersion's_part_of_PBE0's_value_kJ_per_mol": 26.2}, "barrier": {"path": "One step, in the reactant's spin, in which a hydrogen moves from the alkyl group's second carbon to the ligand's donor atom, whose bond to that group breaks. No other mechanism was searched, and one may be faster.", "search": "It's the lowest found in 48 tries with the learned potential OrbMol-v2, refined in PBE0-D3(BJ). It was followed downhill to both sides in PBE0-D3(BJ) too.", "check_against_measurements": "This kind of step is unchecked, as the check had no such case. A check on 9 measured activation energies (of β-hydride elimination from alkyls of B, Al and Ga, and of the decay of SiH4, Si2H6 and GeH4) missed its marks, as only 5 gave a saddle in PBE0. With ωB97M-V added for such saddles, 9 of the same cases give one, and ωB97M-V is off by a mean of 10 kJ/mol (6.3%), and most on Si2H6, whose saddle lies under its products. Its changes between like molecules are 83% off, and too few are clear for a verdict.", "from_the_separate_reactants_to_the_saddle_without_tunnelling": {"enthalpy_at_298_K_kJ_per_mol": {"ωB97M-V": 222.4, "PBE0-D3(BJ)": 225.8, "r²SCAN-D4": 215.3, "ωB97M(2)": 219.1}, "agreement": "The 4 values agree on its sign. They span 10 kJ/mol, or 5% of ωB97M-V's.", "its_parts_kJ_per_mol": {"ωB97M-V electronic energy": 241.6, "spin–orbit shift": 0.0, "PBE0-D3(BJ) zero-point energy": -20.0, "heating to 298 K": 0.8}, "PBE0-D3(BJ)_entropy_at_298_K_J_per_mol_K": 4, "ωB97M-V_Gibbs_energy_at_1_bar_kJ_per_mol": {"298 K": 221, "500 K": 220, "700 K": 219}, "D3(BJ)_dispersion's_part_of_PBE0's_value_kJ_per_mol": -1.3}, "saddle_in_PBE0-D3(BJ)": {"imaginary_wavenumber_cm⁻¹": 935, "breaking": [{"bond": "C–H", "length_Å": 1.215, "order": 0.54}, {"bond": "O–C", "length_Å": 2.304, "order": 0.14}], "forming": [{"bond": "O–H", "length_Å": 1.569, "order": 0.15}], "moving_hydrogen's_intrinsic_charge_e": 0.34, "centre's_intrinsic_charge_e": 1.88, "atoms_Å": "Mo 0.000 0.000 0.000; C -0.325 -3.606 -2.164; C -0.242 -2.092 -2.172; C 0.608 -1.580 -3.323; O 0.313 -1.645 -0.965; H -0.965 -3.955 -1.353; H -0.735 -3.977 -3.107; H 0.670 -4.037 -2.026; H -1.252 -1.672 -2.276; H 0.176 -1.865 -4.285; H 0.688 -0.493 -3.272; H 1.617 -1.995 -3.260; C 2.763 2.477 -0.016; C 2.468 1.474 -1.116; C 2.874 1.996 -2.483; O 1.105 1.158 -1.143; H 2.475 2.070 0.951; H 2.200 3.399 -0.185; H 3.828 2.724 0.007; H 3.036 0.559 -0.912; H 3.946 2.204 -2.520; H 2.640 1.263 -3.257; H 2.343 2.924 -2.711; C -1.683 -2.758 2.688; C -1.621 -2.262 1.257; C -2.987 -2.239 0.595; O -1.068 -0.978 1.241; H -2.333 -2.112 3.283; H -0.688 -2.751 3.134; H -2.075 -3.776 2.729; H -0.962 -2.921 0.676; H -3.413 -3.244 0.554; H -3.667 -1.596 1.158; H -2.910 -1.849 -0.420; C -1.569 2.794 2.694; C -0.690 1.569 2.539; C 0.547 1.627 3.415; O -0.311 1.440 1.197; H -2.454 2.714 2.060; H -1.899 2.904 3.729; H -1.018 3.696 2.413; H -1.267 0.671 2.799; H 0.269 1.653 4.471; H 1.134 2.521 3.190; H 1.171 0.751 3.237; C 2.154 -2.763 1.509; C 2.618 -1.516 0.776; C 3.922 -0.990 1.351; O 1.642 -0.525 0.855; H 1.239 -3.143 1.058; H 1.958 -2.529 2.558; H 2.917 -3.543 1.464; H 2.764 -1.776 -0.282; H 3.790 -0.735 2.405; H 4.250 -0.092 0.825; H 4.709 -1.743 1.275; C -2.070 2.876 -1.366; C -1.273 2.309 -2.362; C -1.785 1.828 -3.646; O -1.295 0.340 -1.167; H -1.581 3.436 -0.576; H -3.104 3.113 -1.591; H -2.002 1.728 -0.977; H -0.204 2.196 -2.162; H -1.304 0.895 -3.933; H -2.869 1.734 -3.665; H -1.491 2.586 -4.387"}}, "rates": {"method": "Transition-state theory for this one path, with no tunnelling or recrossing. It's capped where the step or its reverse would outrun the collisions of hard spheres 5 Å across. It's the forward rate alone, in the high-pressure limit, so a small molecule at a reactor's pressure can be far slower, and a surface far faster. The rates aren't checked against measurements, and an error of 10 kJ/mol changes one 8-fold at 300 °C. The methods share their entropies, whose error can be tenfold too, and isn't in the spread.", "200 °C": {"log10_of_the_rate_per_s": {"ωB97M-V": -11.3, "PBE0-D3(BJ)": -11.7, "r²SCAN-D4": -10.6, "ωB97M(2)": -11.0}, "spread_across_methods_in_powers_of_ten": 1.2, "in_ωB97M-V": {"set_by": "the saddle", "ΔH_kJ_per_mol": 223, "log10_of_the_prefactor_of_exp(−ΔH/RT)_per_s": 13.3}}, "300 °C": {"log10_of_the_rate_per_s": {"ωB97M-V": -7.0, "PBE0-D3(BJ)": -7.3, "r²SCAN-D4": -6.3, "ωB97M(2)": -6.7}, "spread_across_methods_in_powers_of_ten": 1.0, "in_ωB97M-V": {"set_by": "the saddle", "ΔH_kJ_per_mol": 223, "log10_of_the_prefactor_of_exp(−ΔH/RT)_per_s": 13.4}}, "400 °C": {"log10_of_the_rate_per_s": {"ωB97M-V": -3.9, "PBE0-D3(BJ)": -4.1, "r²SCAN-D4": -3.3, "ωB97M(2)": -3.6}, "spread_across_methods_in_powers_of_ten": 0.8, "in_ωB97M-V": {"set_by": "the saddle", "ΔH_kJ_per_mol": 223, "log10_of_the_prefactor_of_exp(−ΔH/RT)_per_s": 13.4}}}, "species": [{"species": "Mo(OiPr)6", "name": "hexaisopropoxomolybdenum", "formula": "C18H42MoO6", "spin": "singlet", "starts_relaxed": {"by the learned potential": 60, "by DFT, until clearly higher": 2}, "in_PBE0-D3(BJ)": {"bonds_to_the_centre": [{"ligand": "OiPr", "count": 1, "distances_Å": {"Mo–O": 1.913}, "bond_order": 0.8, "relaxed_force_constant_N_per_m": 261, "ligand's_intrinsic_charge_e": -0.36}, {"ligand": "OiPr", "count": 2, "distances_Å": {"Mo–O": 1.903}, "bond_order": 0.81, "relaxed_force_constant_N_per_m": 277, "ligand's_intrinsic_charge_e": -0.34}, {"ligand": "OiPr", "count": 1, "distances_Å": {"Mo–O": 1.868}, "bond_order": 0.91, "relaxed_force_constant_N_per_m": 332, "ligand's_intrinsic_charge_e": -0.27}, {"ligand": "OiPr", "count": 2, "distances_Å": {"Mo–O": 1.885}, "bond_order": 0.87, "relaxed_force_constant_N_per_m": 291, "ligand's_intrinsic_charge_e": -0.31}], "angles_degrees": {"O–Mo–O": [83, 84, 87, 89, 92, 93, 96, 97, 168, 169, 174]}, "centre's_charge_e": {"intrinsic": 1.9, "Bader": 2.94}, "dipole_moment_D": 0.74, "highest_filled_level_eV": -7.25, "orbital_gap_eV": 4.97, "zero_point_energy_kJ_per_mol": 1549.1, "entropy_at_298_K_J_per_mol_K": 875, "strongest_harmonic_infrared_bands_[cm⁻¹,km/mol]": [[608, 534], [1011, 476], [1149, 346], [1158, 392], [1191, 414]], "atoms_Å": "Mo 0.000 0.000 0.000; C -0.381 -3.506 -2.335; C -0.314 -1.993 -2.286; C 0.545 -1.430 -3.403; O 0.209 -1.587 -1.047; H -1.027 -3.894 -1.547; H -0.778 -3.841 -3.296; H 0.616 -3.932 -2.206; H -1.327 -1.581 -2.381; H 0.136 -1.702 -4.378; H 0.597 -0.343 -3.336; H 1.561 -1.827 -3.332; C 2.783 2.431 0.010; C 2.475 1.447 -1.103; C 2.811 2.003 -2.472; O 1.114 1.108 -1.073; H 2.531 2.001 0.979; H 2.199 3.344 -0.125; H 3.844 2.693 0.004; H 3.060 0.534 -0.939; H 3.873 2.247 -2.540; H 2.573 1.277 -3.251; H 2.235 2.913 -2.661; C -1.870 -2.781 2.465; C -1.804 -2.256 1.045; C -3.169 -2.196 0.385; O -1.239 -0.976 1.055; H -2.517 -2.145 3.074; H -0.876 -2.790 2.914; H -2.268 -3.797 2.482; H -1.151 -2.906 0.449; H -3.611 -3.192 0.329; H -3.837 -1.550 0.958; H -3.087 -1.790 -0.624; C -1.677 2.785 2.529; C -0.886 1.492 2.527; C 0.172 1.446 3.613; O -0.264 1.334 1.282; H -2.416 2.781 1.727; H -2.197 2.910 3.480; H -1.012 3.639 2.383; H -1.569 0.641 2.653; H -0.292 1.512 4.599; H 0.869 2.279 3.501; H 0.734 0.514 3.551; C 2.039 -2.908 1.331; C 2.519 -1.614 0.699; C 3.830 -1.146 1.301; O 1.544 -0.622 0.884; H 1.110 -3.232 0.865; H 1.868 -2.763 2.400; H 2.787 -3.694 1.204; H 2.640 -1.778 -0.379; H 3.714 -0.984 2.374; H 4.159 -0.210 0.849; H 4.609 -1.896 1.147; C -1.855 2.854 -1.572; C -1.454 1.537 -2.208; C -2.452 1.067 -3.247; O -1.331 0.565 -1.200; H -1.917 3.638 -2.329; H -2.831 2.761 -1.089; H -1.122 3.148 -0.821; H -0.467 1.659 -2.669; H -2.127 0.133 -3.706; H -3.430 0.906 -2.789; H -2.559 1.815 -4.035"}}, {"species": "Mo(OH)(OiPr)5", "name": "hydroxopentaisopropoxomolybdenum", "formula": "C15H36MoO6", "spin": "singlet", "starts_relaxed": {"by the learned potential": 56, "by DFT, until clearly higher": 2}, "in_PBE0-D3(BJ)": {"bonds_to_the_centre": [{"ligand": "OH", "count": 1, "distances_Å": {"Mo–O": 1.957}, "bond_order": 0.75, "relaxed_force_constant_N_per_m": 253, "ligand's_intrinsic_charge_e": -0.43}, {"ligand": "OiPr", "count": 2, "distances_Å": {"Mo–O": 1.915}, "bond_order": 0.8, "relaxed_force_constant_N_per_m": 254, "ligand's_intrinsic_charge_e": -0.35}, {"ligand": "OiPr", "count": 3, "distances_Å": {"Mo–O": 1.863}, "bond_order": 0.93, "relaxed_force_constant_N_per_m": 342, "ligand's_intrinsic_charge_e": -0.26}], "angles_degrees": {"O–Mo–O": [81, 83, 86, 88, 93, 95, 97, 99, 165, 168, 170]}, "centre's_charge_e": {"intrinsic": 1.9, "Bader": 2.93}, "dipole_moment_D": 1.22, "highest_filled_level_eV": -7.32, "orbital_gap_eV": 5.16, "zero_point_energy_kJ_per_mol": 1328.5, "entropy_at_298_K_J_per_mol_K": 801, "strongest_harmonic_infrared_bands_[cm⁻¹,km/mol]": [[622, 479], [1016, 476], [1024, 499], [1151, 354], [1192, 350]], "atoms_Å": "Mo 0.000 0.000 0.000; O -0.841 0.909 1.516; H -0.251 1.524 1.953; C -0.794 -2.458 2.763; C 0.390 -1.517 2.643; C 1.634 -2.092 3.292; O 0.646 -1.260 1.289; H -0.999 -2.682 3.812; H -0.585 -3.396 2.243; H -1.684 -2.009 2.325; H 0.121 -0.570 3.130; H 2.477 -1.406 3.202; H 1.459 -2.285 4.353; H 1.908 -3.034 2.812; C 2.529 -2.533 -2.070; C 1.272 -2.499 -1.225; C 0.196 -3.443 -1.725; O 0.766 -1.191 -1.211; H 2.968 -3.532 -2.055; H 2.301 -2.270 -3.105; H 3.266 -1.825 -1.688; H 1.516 -2.751 -0.185; H -0.695 -3.365 -1.102; H -0.079 -3.197 -2.753; H 0.554 -4.474 -1.698; C 3.644 0.295 1.112; C 2.428 1.137 1.449; C 2.787 2.585 1.723; O 1.523 1.082 0.379; H 3.345 -0.735 0.920; H 4.362 0.305 1.935; H 4.133 0.691 0.220; H 1.948 0.715 2.343; H 3.471 2.662 2.571; H 1.894 3.172 1.948; H 3.270 3.025 0.848; C 0.355 2.670 -3.105; C 0.109 2.613 -1.611; C -0.921 3.624 -1.145; O -0.323 1.324 -1.271; H 0.734 3.653 -3.389; H -0.572 2.483 -3.651; H 1.086 1.917 -3.398; H 1.052 2.783 -1.077; H -1.101 3.519 -0.075; H -0.570 4.639 -1.341; H -1.867 3.476 -1.671; C -3.798 -1.789 0.163; C -3.018 -0.500 0.332; C -3.650 0.664 -0.404; O -1.712 -0.705 -0.146; H -3.305 -2.612 0.682; H -4.805 -1.677 0.570; H -3.878 -2.047 -0.895; H -2.937 -0.243 1.394; H -3.066 1.570 -0.249; H -3.698 0.457 -1.474; H -4.664 0.834 -0.035"}}, {"species": "propene", "name": "propene", "formula": "C3H6", "smiles": "C=CC", "spin": "singlet"}], "run_times": ["search over shapes, conformers and spins, with the learned potential OrbMol-v2, 3 runs (9 to 67 atoms): 18 to 2,135 s each on 4 vCPUs (AMD EPYC).", "PBE0-D3(BJ) relaxations and vibrations, in the DFT code (67 atoms): 132 s on one H200.", "single points in four functionals, with PBE0's charges and bond orders, in the DFT code, 2 runs (67 atoms): 50 to 55 s each on one H200.", "PBE0-D3(BJ) relaxations and vibrations, in the DFT code (58 atoms): 1,777 s on 32 vCPUs (AMD EPYC).", "single points in four functionals, with PBE0's charges and bond orders, in the DFT code (58 atoms): 475 s on 32 vCPUs (AMD EPYC).", "PBE0-D3(BJ) relaxations and vibrations, in the DFT code (9 atoms): 12 s on 4 vCPUs (AMD EPYC).", "single points in four functionals, with PBE0's charges and bond orders, in the DFT code (9 atoms): 27 s on 4 vCPUs (AMD EPYC).", "PBE0 single points without and with spin–orbit coupling, in the DFT code, 2 runs (67 atoms): 59 to 84 s each on 32 vCPUs (AMD EPYC).", "PBE0 single points without and with spin–orbit coupling, in the DFT code (58 atoms): 72 s on 16 vCPUs (AMD EPYC).", "PBE0 single points without and with spin–orbit coupling, in the DFT code (9 atoms): 4 s on 4 vCPUs (AMD EPYC).", "search for the saddle point, with the learned potential OrbMol-v2 (67 atoms): 6,622 s on 4 vCPUs (AMD EPYC).", "PBE0-D3(BJ) saddle search and vibrations, in the DFT code (67 atoms): 479 s on one H200."]}